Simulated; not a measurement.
{"formula": "TlDySe2", "space_group": "R-3m", "property": "point defect", "of": {"defect": "Mg on Dy's site"}, "method": {"name": "r²SCAN+rVV10 supercell at one k-point, searched from several starting structures in PBEsol, corrected for its size, and set against HSE06's band edges", "program": "VASP 6.6.1, with our DFT code for the band edges and the permittivity, and pydefect 0.10.1 for the correction", "known_error": "Twenty-four acceptors' levels were 0.26 eV from measured ones on average, and mostly too deep; formation energies were 0.5 eV off for Schottky and Frenkel pairs, nearly all in halides, and a like calculation of neutral oxygen vacancies was 0.8 eV off."}, "notes": ["Charges from +1 to −1 were calculated, in a supercell of 48 atoms whose images lie 11.5 Å apart. There, at one mean-value k-point, away from Γ, VASP relaxed nine defect structures with PBEsol, and then, with r²SCAN+rVV10, the best at each charge that the defect held. A relaxation stops, often at its first step in the second functional, once it is predicted to gain under 4 meV more in the first or 8 meV in the second, and that gain is counted. One that runs out of steps may have up to 50 meV left. The size correction (after Kumagai and Oba) uses a static permittivity of 19 to 25 by axis.", "Only the nearest neighbours are listed, so longer bonds may be left out.", "The remaining notes are on the crystal's structure and ground state.", "Dy is calculated as trivalent, with its 4f electrons held in the core, so their moment and levels are left out. Its PAW file is pslibrary's, regenerated with an added f projector that was set by agreement with VASP.", "The gap in r²SCAN+rVV10 is typically 20 to 30% too narrow, by our tests.", "The ground state's values with spin–orbit coupling are our DFT code's without it, plus the changes that VASP finds in r²SCAN, since our DFT code can't add it with our PAW files that hold 4f electrons in the core."], "caution": "Some of these results are doubtful; see the notes after them.", "values": {"host_band_gap_eV": 1.7, "stable_charges": [0, -1], "transition_levels": [{"charges": "0/-1", "above_valence_band_eV": 0.01, "below_conduction_band_eV": 1.69, "kind": "shallow acceptor"}], "formation_energy_with_fermi_level_at_valence_band_top_eV": {"0": 0.15, "-1": 0.16}, "formation_energy_with_fermi_level_in_mid_gap_eV": -0.69, "growth_for_these_energies": {"favours_the_defect": "most", "chemical_potentials_from_elements_at_0_K_eV": {"Mg": -2.75, "Dy": -5.5}, "in_equilibrium_with": ["solid MgSe from the Materials Project", "solid TlSe from the Materials Project"]}}, "structure": {"cell": {"a": 4.127, "c": 23.085}, "sites": [["Tl", "3a", 0, 0, 0], ["Dy", "3b", 0, 0, 0.5], ["Se", "6c", 0, 0, 0.2353]], "relaxed_in": "r²SCAN+rVV10", "starting_structure": "a calculated one from the Materials Project"}, "ground_state": {"method": "r²SCAN+rVV10", "program": "our DFT code", "energy_above_hull_meV_per_atom": 0, "magnetic_order_without_4f_moments": "none"}, "notes_on_the_results": {"notes": ["Aligned by the mean electrostatic potential, HSE06's valence-band top lies 0.10 eV below r²SCAN+rVV10's, and its conduction-band bottom 0.16 eV above r²SCAN+rVV10's, whose gap is 1.44 eV with the supercell's settings. These values leave out spin–orbit coupling, which narrows the ground state's gap by 0.09 eV. The 4f electrons of Dy are held in the core, so any band edge, level or trapping that they would bring is left out. Unless it is said below, a deep level stays put while those edges move, so its depth changes by that edge's shift.", "The level (0/−1) is shallow: no deeper state of its hole was found by a search that began in PBEsol, and a hydrogen-like model with a calculated band mass of 0.27 free-electron masses binds it by under 0.01 eV.", "At a charge of −1, it has 6 Se at 2.82 Å, where Dy had 6 Se at 2.86 Å.", "With the Fermi level at the valence-band top, the formation energy is 1.89 eV at a charge of +1. By these runs that charge is never stable, and in a larger cell the defect may not keep it.", "With the Fermi level less than 1.54 eV below the conduction-band bottom its energy is below zero, so it would form until it had pushed the Fermi level back."]}, "run_times": {"this_property": ["Our DFT code, r²SCAN single point, 2 runs (4 atoms): 5 s (100 k-points) and 6 s (392 k-points) on 4 vCPUs (AMD EPYC).", "Our DFT code, r²SCAN single point with band energies, 4 runs (4 atoms): from 5 s (100 k-points, bands at 26 k-points) to 7 s (196 k-points, bands at 4 k-points) on 4 vCPUs, summing to 23 s.", "Our DFT code, HSE06 single point with band energies (4 atoms, 196 k-points, bands at 3 k-points): 51 s on 16 vCPUs (Intel Xeon).", "Our DFT code, r²SCAN DFPT Γ-point phonons, permittivity and Born charges with their ground state (4 atoms, 196 k-points, 256-point k-mesh for the field's response in a reduced basis, 2,376-point k-mesh for the sum of the electric susceptibility): 2.6 min on 16 vCPUs (Intel Xeon).", "pydefect, finite-size charge corrections, 9 runs: 2 to 4 s each on 4 vCPUs, summing to 21 s.", "Its runs, timed or not, include those on the perfect crystal, and any on an element, but not those behind its hull of competing phases."]}}